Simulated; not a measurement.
{"formula": "Y3ScO6", "space_group": "R-3", "property": "a calculation that gave no result", "of": {"calculation": "a search for hops in a learned potential", "settings": {"ion": "O", "by": "interstitial"}}, "method": {"name": "a search for hops in a learned potential, for the crystal as relaxed in r²SCAN", "program": "UPET 0.3.1, and the DFT code"}, "notes": ["The remaining notes are on the crystal's structure and ground state.", "The gap in r²SCAN is typically 20 to 30% too narrow, by our tests."], "caution": "Some of these results are doubtful; see the notes after them.", "structure": {"cell": {"a": 9.444, "c": 10.956}, "sites": [["Y", "18f", 0.0412, 0.267, 0.2058], ["Sc", "3a", 0, 0, 0], ["Sc", "3b", 0, 0, 0.5], ["O", "18f", 0.0278, 0.1856, 0.8797], ["O", "18f", 0.0274, 0.2092, 0.4033]], "relaxed_in": "r²SCAN", "starting_structure": "a calculated one from the Materials Cloud three-dimensional crystals database, as copied in the data set Massive Atomic Diversity"}, "ground_state": {"method": "r²SCAN", "program": "dft", "energy_above_hull_meV_per_atom": 0, "magnetic_order": "none"}, "notes_on_the_results": {"notes": ["No barrier is given for interstitial O, since the search in the learned potential failed to reach the saddle of a hop that may decide the barrier, and a second search, in PET-OMat, gave no sound path either. So DFT had no sound path to calculate. The search ran in the learned potential PET-MAD, in a supercell of 60 atoms that repeats every 9.4 Å, with the crystal's lattice held. The interstitial and its saddles were then relaxed again in a cell of 180 atoms (14.5 Å), whose energies are given. The potential has no notion of charge. The interstitial can rest in several forms. Form A is at (0.08, 0.15, 0.36), with 1 Sc at 2.10 Å and 1 O at 1.47 Å. Form B, which is 0.04 eV higher, is at (0.16, 0.07, 0.36), with 1 Sc at 2.11 Å and 1 O at 1.47 Å. Form C, which is 0.21 eV higher, is at (0.18, 0.23, 0.05), with 1 Sc at 2.11 Å and 1 O at 1.47 Å. Form D, which is 0.26 eV higher, is at (0.43, 0.21, 0.28), with 1 Sc at 2.10 Å and 1 O at 1.47 Å. Energies are counted from the interstitial's lowest form. The interstitial's lowest hops are one from form A to form B, in which 2 atoms move together, by 3.34 and 1.07 Å, with its saddle at 0.17 eV (1.44 in the smaller cell); one from form A to form B, in which 2 atoms move together, by 1.19 and 1.07 Å, at 0.42 eV; one from form C to form D, in which 2 atoms move together, by 1.03 and 1.01 Å, at 0.95 eV; one from form A to form C, in which 2 atoms move together, by 3.28 and 1.03 Å, at 1.19 eV in the smaller cell; one from form B to form C, in which 2 atoms move together, by 2.70 and 1.03 Å, at 1.20 eV in the smaller cell. A saddle that is given only for the smaller cell couldn't be followed into the larger. Of 40 candidate hops, 18 were followed to a saddle, and 7 of those proved to be several hops in a row. As the potential relaxes them, without DFT, the hops that it followed to a saddle cross the crystal in the ab plane at 1.20 eV, which fails a check and may be far off. That figure doesn't count as a value. Halfway along, and roughly relaxed by the potential in the smaller cell, 2 hops whose saddles weren't reached lie at 0.65 eV and 0.74 eV. The search broke down there, so that is no result. Their bands had their highest images at 3.04 eV and 5.34 eV when given up, which is no result either. The search was then repeated with PET-OMat as the potential. As the potential relaxes them, without DFT, the hops that it followed to a saddle cross the crystal in the ab plane at 0.39 eV, which fails a check and may be far off. That figure doesn't count as a value. Halfway along, and roughly relaxed by the potential in the smaller cell, 4 hops whose saddles weren't reached lie at 0.20 eV, 0.21 eV, 0.22 eV and 0.31 eV. The search broke down there, so that is no result. 3 of their bands had their highest images at 0.68 eV, 19.10 eV and 17.88 eV when given up, which is no result either. Every barrier, place, length and energy here, but the perfect crystal's, comes from structures that the learned potential relaxed and DFT didn't. Fixed settings of the search for hops, unless a run says otherwise: BFGS relaxes the defect's forms to 0.015 eV/Å or for 150 steps, whichever comes first. A band starts with 5 to 9 images between its ends, and has springs of 1 eV/Å² and the improved tangent. FIRE moves it to 0.3 eV/Å or for 25 steps, and then, with its top image climbing and looser limits for the others, to 0.04 eV/Å or for 80 steps. A band that passes a resting place is split there. A top image that hasn't settled is then moved on its own, by BFGS. A hop is given up if its ends relax to other places, if over 0.12 eV/Å is left on its top image, or if an atom jumps over 2.2 Å between images. In a larger cell BFGS relaxes each form and saddle to 0.01 eV/Å or for 110 steps, with a saddle kept from moving along its band. Any band still running 120 minutes into the search is stopped, and so is any relaxation at 180 minutes. Within one search, any second potential only recalculates the energies, with no atom moved, and its figures aren't given here.", "In hindsight, the atoms don't move in step in the hop whose moves are 3.28 and 1.03 Å, though they're said to move together. At the top of its path, at least one of them has under a third of the fastest one's pace, for the length of its move."]}, "run_times": {"this_calculation": ["The learned potential PET-MAD, relaxations and nudged elastic bands for an interstitial's hops (61 atoms, at least 18 paths, minima and saddles relaxed again with 181 atoms): 91 min on 16 vCPUs (AMD EPYC).", "The learned potential PET-OMat, relaxations and nudged elastic bands for an interstitial's hops (61 atoms, at least 13 paths, minima and saddles relaxed again with 181 atoms): 91 min on 16 vCPUs (AMD EPYC).", "Together these used 48 vCPU-hours."]}}